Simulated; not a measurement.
{"formula": "CaMn4Se8", "space_group": "R-3m", "property": "magnetocrystalline anisotropy and orbital moments", "method": {"name": "r²SCAN with spin–orbit coupling, in the projected form, by second variation, summed by tetrahedra, without the spins' canting", "program": "dft", "known_error": "On 20 ferromagnetic metals in our tests, given their measured structures and orders, it had the measured easy direction for 16 and the anisotropy constant within a factor of two for 10, but another order can reverse its sign. r²SCAN has no unique form for spins that can tilt. On 60 random magnets with small cells, in the DFT code but with smearing, older PAW data and coarser k-meshes, the spin–orbit part in its multicollinear form, which we trust less, differed from the projected form's by a median of 21%, and had the other sign for 6."}, "notes": ["The anisotropy is for 0 K, and includes the dipolar energy. We haven't tested the orbital moments against measurements.", "An element's sites are numbered as they come in the structure.", "The remaining notes are on the crystal's structure and ground state.", "Without a U, r²SCAN can turn an insulating sulfide or selenide with moments into a metal, as r²SCAN did GaV₄S₈ in our tests, though most such metals had no gap in HSE06 either.", "r²SCAN can give a metal moments that are too large, or that the real one lacks, and can choose the wrong order."], "caution": "The crystal's structure or ground state is in some doubt; see the notes after the results.", "structure": {"cell": {"a": 7.333, "c": 20.862}, "sites": [["Ca", "3a", 0, 0, 0], ["Mn", "3b", 0, 0, 0.5], ["Mn", "9d", 0.5, 0, 0.5], ["Se", "6c", 0, 0, 0.2323], ["Se", "18h", 0.1627, 0.8373, 0.0988]], "relaxed_in": "r²SCAN", "starting_structure": "a calculated one from the Alexandria database"}, "values": {"anisotropy_constant_MJ_per_m3": -0.26, "anisotropy_energy_meV_per_magnetic_atom": -0.13, "easy_plane_at_right_angles_to": "c", "direction_is_clear_of_the_k_point_error": true, "field_that_turns_it_out_of_the_plane_T": 1.3, "spin_magnetisation_T": 0.5, "orbital_moments_μB": {"spins along c": {"Ca": 0.001, "Mn1": 0.021, "Mn2": 0.028, "Se1": 0.014, "Se2": 0.015}, "spins along a": {"Ca": 0.002, "Mn1": 0.019, "Mn2": 0.026, "Se1": 0.015, "Se2": 0.015}}}, "ground_state": {"method": "r²SCAN", "program": "dft", "energy_above_hull_meV_per_atom": 57, "magnetic_order": "ferromagnetic", "kind_of_order_is_decided_in_this_method": false}, "notes_on_the_results": {"notes": ["Spin–orbit coupling is added to the collinear state by second variation. In r²SCAN the spin moments within atomic spheres are Ca 0.04, Mn1 4.15, Mn2 3.46, Se1 −0.19, Se2 −0.11 μB.", "The spins lie in the plane at right angles to c. Along c they cost 0.134 meV per magnetic atom more, so K = −0.265 MJ/m³, to within about 0.075 from the k-points and how they are summed.", "In meV per magnetic atom, the energy along a less that along c is made of +0.009 from spin–orbit coupling in second variation with smearing, −0.076 from removing the smearing and −0.066 from the dipolar fields between the atoms (without a sample's shape). Half the change in each element's spin–orbit energy is Ca +0.000, Mn +0.005, Se +0.021. That splits what two elements cause together equally between them, and would add up to the first part if second order were exact. Here the shares add up to +0.026, which is far from it, so they are at best a rough guide to which element causes the anisotropy.", "Orbital moments are means over a site's atoms, projected on orthogonalised (Löwdin) atomic orbitals, in second variation, and positive where parallel to the atom's spin.", "As a magnet it has no easy axis, and so no magnetic hardness.", "The dipolar part is summed over the spin density of the run without spin–orbit coupling. It leaves out each atom's field on itself, taking an atom to be all the points that lie nearest to it. With touching spheres as the atoms, it would be −0.065 meV per magnetic atom, in place of −0.066.", "In its projected form, r²SCAN sees the spin density only along the direction that is being tested, so a tilt of the spins away from that direction has no exchange field. Symmetry lets the spins cant when they lie along some of these directions. The projected form leaves out the energy of that canting, which can exceed the whole anisotropy, and reverse its sign.", "By the DFT code's own check, second variation's spin–orbit part may be off even in sign, through terms of higher order in the coupling or too coarse a k-mesh.", "The finest k-mesh has 3,375 points. The directions' energies are summed on it by tetrahedra, which have no smearing but converge more slowly with the k-mesh. The density, the spin and orbital moments and the elements' shares have a Gaussian smearing of 0.1 eV. The PAW data and the cutoff, of 528 eV, are the defaults of the DFT code.", "The remaining notes are on the crystal's structure and ground state.", "The magnetic order is undecided, since the lowest states are too close to rank with confidence.", "The Mn ions lie on a symmetry axis and, by a rough count from the net moment, may have their d level partly filled, and no run started from a Jahn–Teller distortion that alternates from ion to ion. So r²SCAN could have missed a gap that needs such a distortion, or an order of the orbitals or charges."]}, "run_times": {"this_property": ["r²SCAN single point (13 atoms, 5×5×5 k-mesh, spin-polarised): 32 s on 4 vCPUs (Intel Xeon).", "NumPy and SciPy, dipolar sum over the spin density: 13 s on 4 vCPUs (Intel Xeon).", "r²SCAN single point with force-theorem magnetic anisotropy, continued from the converged state, 2 runs (13 atoms, 5×5×5 k-mesh, spin-polarised): 4.9 min (10×10×10 k-mesh for the non-self-consistent bands) and 10 min (15×15×15 k-mesh for the non-self-consistent bands) on 4 vCPUs (Intel Xeon).", "Together these used 63 vCPU-minutes."]}}